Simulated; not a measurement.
{"series": "Pt(MeCp)* (MeCp is methylcyclopentadienyl, C6H7), on the clean faces of conductors", "what_changes": "the face", "about": "These values are gathered from the members' own records, and the series may have further members that aren't given here. A pair of members is compared in the methods that have both. The methods disagree on it if two put it in opposite orders, each by more than any stated margin, and it's otherwise too close to tell if one is within that margin. Signs are counted likewise. A percentage is null where the mean size is within the margin. Agreement between methods doesn't show that they're right.", "quantities": [{"quantity": "the energy of Pt(solid) + 6 CH4(g) → Pt(MeCp)* + 8.5 H2(g), in eV", "methods_and_checks": ["Plane-wave PAW DFT. rev-vdW-DF2 made the structures and vibrations, from starts that learned potentials proposed, and r²SCAN+rVV10, optB88-vdW and RPBE are single points on those structures. optB88-vdW is close kin to rev-vdW-DF2, so their agreement shows little, and RPBE has no dispersion, so it binds large fragments too weakly. A star marks what is adsorbed. Each fragment is alone in its cell on a clean face, where a film that grows is crowded and rough. Energies are electronic, with no zero-point energy unless they say so. Against 9 binding energies of H, O and small molecules on Ru, Rh and Ir, derived from measurements, the mean absolute error was 0.33 eV (29% of the mean size) in rev-vdW-DF2, 0.49 (43%) in r²SCAN+rVV10, 0.33 (29%) in optB88-vdW and 0.29 (25%) in RPBE. In rev-vdW-DF2, all of them were too strong. RPBE's error is mostly that of NH₃ and two alkanes, which it binds too weakly or not at all. In rev-vdW-DF2, 7 differences between them of over 0.2 eV (0.61 on average) were 25% off, and 100% had the right sign. So rev-vdW-DF2 missed our pass mark (0.2 eV and 25%, with differences under 50% off and 85% right in sign). Trends between faces are barely tested. No measured case had a halogen, a precursor or a large ligand, or was on Mo or a compound. In all 26 whole reactions that were checked against tabulated enthalpies (of metal halides, carbonyls and RuO₄), all four methods put the way from the gaseous precursor to the film too far uphill, by a mean 1.6 to 1.9 eV a molecule (47% to 57% of the mean size). Their spread doesn't show this error, and how it's shared among the steps is unknown."], "members": [{"member": "Pt(111)", "rev-vdW-DF2": 5.35, "r²SCAN+rVV10": 5.93, "optB88-vdW": 5.32, "RPBE": 6.78}, {"member": "PtSi(011)", "rev-vdW-DF2": 5.25, "r²SCAN+rVV10": 5.8, "optB88-vdW": 5.26, "RPBE": 6.87}], "agreement": {"margin": 0.05, "all methods but RPBE": {"on_each_member's_sign": {"agree": 2, "disagree": 0}, "on_each_pair's_order": {"agree": 1, "disagree": 0}}, "all methods": {"on_each_member's_sign": {"agree": 2, "disagree": 0}, "on_each_pair's_order": {"agree": 0, "disagree": 1}}, "r²SCAN+rVV10 against rev-vdW-DF2": {"on_each_member's_sign": {"agree": 2, "disagree": 0}, "on_each_pair's_order": {"agree": 1, "disagree": 0}, "mean_difference": 0.565, "mean_absolute_difference_as_percent_of_the_mean_size": 10.7, "mean_absolute_difference_in_changes_between_members_as_percent_of_their_mean_size": 30.0}, "optB88-vdW against rev-vdW-DF2": {"on_each_member's_sign": {"agree": 2, "disagree": 0}, "on_each_pair's_order": {"agree": 1, "disagree": 0}, "mean_difference": -0.01, "mean_absolute_difference_as_percent_of_the_mean_size": 0.4, "mean_absolute_difference_in_changes_between_members_as_percent_of_their_mean_size": 40.0}, "RPBE against rev-vdW-DF2": {"on_each_member's_sign": {"agree": 2, "disagree": 0}, "on_each_pair's_order": {"agree": 0, "disagree": 1}, "mean_difference": 1.53, "mean_absolute_difference_as_percent_of_the_mean_size": 28.8, "mean_absolute_difference_in_changes_between_members_as_percent_of_their_mean_size": 190.0}}}]}